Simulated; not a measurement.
{"formula": "La2YCoBi", "space_group": "P4/mmm", "property": "plasma frequency and Fermi velocity", "method": {"name": "r²SCAN+rVV10", "program": "The DFT code and BoltzTraP2 26.3.1", "known_error": "In our tests on 28 metals, its plasma frequencies missed the measured ones by 13% in the median and were mostly too high, most of all in the magnets Fe and FeSn, at 1.7 and 2.6 times the measured."}, "notes": ["BoltzTraP2 interpolated the bands from 147 irreducible k-points. The sums over the Fermi surface are at 300 K, without spin–orbit coupling. The plasma frequency is Drude's, unscreened. All electrons are taken to have one mean free path λ, which isn't calculated. Correlations that make electrons heavier are left out.", "The remaining notes are on the crystal's structure and ground state.", "r²SCAN puts the magnetic metals Cr, Fe and Co too low in energy beside many of their compounds, so one that has been made can seem unstable, most of all where that element is among its competing phases."], "values": {"plasma_frequency_eV": 3.62, "rms_fermi_velocity_1e5_m_per_s": 4.31, "resistivity_times_mean_free_path_1e-16_ohm_m2": 18.1, "lowest_plasma_frequency_eV": 2.69, "highest_plasma_frequency_eV": 4.0, "resistivity_times_mean_free_path_along_best_axis_1e-16_ohm_m2": 15.3, "resistivity_times_mean_free_path_along_worst_axis_1e-16_ohm_m2": 28.6}, "structure": {"cell": {"a": 5.057, "c": 5.54}, "sites": [["La", "2e", 0, 0.5, 0.5], ["Y", "1a", 0, 0, 0], ["Co", "1b", 0, 0, 0.5], ["Bi", "1c", 0.5, 0.5, 0]], "relaxed_in": "r²SCAN+rVV10", "starting_structure": "a calculated one from the Alexandria database"}, "ground_state": {"method": "r²SCAN+rVV10", "program": "dft", "energy_above_hull_meV_per_atom": 91, "magnetic_order": "none"}, "notes_on_the_results": {"notes": ["The plasma frequency is 4.00 eV in the ab plane and 2.69 along c, with a root mean square of 3.62. On their own k-mesh, these sums have 0.76 states per eV and atom at the Fermi level.", "The resistivity times λ is 15.3 × 10⁻¹⁶ Ω m² in the ab plane and 28.6 along c, with a harmonic mean of 18.1."]}, "run_times": {"this_property": ["r²SCAN+rVV10 single point with band energies, 2 runs (5 atoms, 320 k-points): 12 s (bands at 63 k-points) and 15 s (bands at 147 k-points) on 4 vCPUs.", "r²SCAN+rVV10 single point with band energies (5 atoms, 320 k-points, bands at 320 k-points): 7 s on 16 vCPUs (AMD EPYC).", "BoltzTraP2, band interpolation and Boltzmann transport, 2 runs (5 atoms, 3 bands): 3 s (63 irreducible k-points) and 3 s (147 irreducible k-points) on 4 vCPUs (AMD EPYC).", "Together these used 4.1 vCPU-minutes."]}}